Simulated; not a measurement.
{"formula": "Ac(OH)2Br", "space_group": "P2_1/m", "property": "electric field gradients and quadrupole couplings", "method": {"name": "r²SCAN", "program": "dft", "known_error": "In our tests on 74 crystals, 83 quadrupole couplings of various elements lay typically 10% from the measured ones, and within 25% four times in five, though small ones can be far off."}, "notes": ["The gradients are for atoms at rest. Vzz is the tensor's principal value of largest size. A coupling is the size of eQVzz/h, for the isotope's tabulated quadrupole moment Q (Stone, IAEA, INDC(NDS)-0833, 2021). A site's number counts its element's sites in the structure's order.", "We haven't compared a gradient at Ac with measurement, so the known error doesn't cover it.", "Our tests had no ²H. Where water or a CH₃, NH₃ or NH₄ group turns, a measured coupling is an average, and can be far smaller.", "The values leave out spin–orbit coupling.", "The remaining notes are on the crystal's structure and ground state.", "The gap in r²SCAN is typically 20 to 30% too narrow, by our tests.", "With spin–orbit coupling a gap in r²SCAN is usually too narrow, so it needn't be nearer the real one than the gap without."], "values": {"sites": {"Ac": {"Vzz_1e21_V_per_m2": 26.5, "asymmetry": 0.22}, "O1": {"Vzz_1e21_V_per_m2": 11.9, "asymmetry": 0.03, "isotope": "17O", "quadrupole_coupling_size_MHz": 7.35, "highest_NQR_line_MHz": 2.2}, "O2": {"Vzz_1e21_V_per_m2": 12.8, "asymmetry": 0.01, "isotope": "17O", "quadrupole_coupling_size_MHz": 7.95, "highest_NQR_line_MHz": 2.38}, "H1": {"Vzz_1e21_V_per_m2": 4.3, "asymmetry": 0.0, "isotope": "2H", "quadrupole_coupling_size_MHz": 0.297, "highest_NQR_line_MHz": 0.223}, "H2": {"Vzz_1e21_V_per_m2": 4.36, "asymmetry": 0.0, "isotope": "2H", "quadrupole_coupling_size_MHz": 0.301, "highest_NQR_line_MHz": 0.226}, "Br": {"Vzz_1e21_V_per_m2": 4.71, "asymmetry": 0.35, "Vzz_axis": "at 49° to the line to its nearest atom, an H", "isotope": "79Br", "quadrupole_coupling_size_MHz": 35.2, "highest_NQR_line_MHz": 17.9}}}, "structure": {"cell": {"a": 6.584, "b": 4.197, "c": 7.353, "beta": 113.93}, "sites": [["Ac", "2e", 0.1876, 0.25, 0.371], ["O", "2e", 0.0731, 0.25, 0.6621], ["O", "2e", 0.604, 0.25, 0.4255], ["H", "2e", 0.1936, 0.25, 0.7928], ["H", "2e", 0.6054, 0.25, 0.2946], ["Br", "2e", 0.7301, 0.25, 0.9427]], "relaxed_in": "r²SCAN", "starting_structure": "a guess, made by putting other elements into another crystal's structure, and relaxing or resizing it with learned potentials"}, "ground_state": {"method": "r²SCAN", "program": "dft", "energy_above_hull_meV_per_atom": 0, "magnetic_order": "none"}, "notes_on_the_results": {"notes": ["By Löwdin's projections, Br's p orbital along the axis of Vzz holds 1.77 electrons, and the two across it 1.83 each on average. These counts move charge from anions to cations, so they compare only between sites with like neighbours, and to about 0.03 electron. In our tests an imbalance of under 0.2 electron followed the gradient poorly."]}, "run_times": {"this_property": ["r²SCAN single point with electric field gradients (12 atoms, 200 k-points): 39 s on 4 vCPUs (Intel Xeon).", "r²SCAN single point (12 atoms, 200 k-points): 45 s on 4 vCPUs (Intel Xeon).", "Together these used 5.6 vCPU-minutes."]}}